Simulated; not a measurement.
{"material": "amorphous SiO₂/largely crystalline HfO₂ with an oxide layer of 75% Nb and 25% Y", "family": "dipole layers between amorphous silica and largely crystalline hafnia", "design": {"dopant": "Y", "codopant": "Nb", "share": 75}, "added_cations_1e14_per_cm2": {"Nb": 5.44, "Y": 1.81}, "method": "Learned potentials made this structure. NEP89 quenched the two films, and PET-MAD relaxed them, and then, with every mass set to 25 u, melted the middle of the stack at 5000 K, held it at 3200 K for 4.5 ps, cooled it to 1400 K in 9 ps and then to 100 K, and relaxed it. r²SCAN at 500 eV (PAW, Γ point, dipole correction) then relaxed it for up to 12 steps, towards 0.12 eV/Å. Atoms tagged 0 stayed where the potentials put them, and those tagged 2 moved as one body. The undoped stacks' and crystalline oxides' values were calculated beforehand in the DFT code, with the same PAW files. A threshold shift is the vacuum step of a blank, which is the same stack with a layer of HfO₂, less this stack's.", "check_against_measurements": "This method missed its check: for six elements, differences between mean shifts were 0.32 V off, where 0.25 was allowed and predicting no change gives 0.44. That supports a large change's direction, and not its size. The other quantities are unchecked. No measured shift was compared for Nb. Measured with Y alone, in other stacks: −0.14 V for 0.1 nm of its oxide, and −0.22 V for 0.7 nm (Zheng et al., IEEE Transactions on Electron Devices, 2022).", "limits": "There is no silicon channel, gate metal or fixed charge, and the layer was put at the interface by hand. The potentials have no explicit long-range electrostatics. PET-MAD's energies favour large dipoles more than r²SCAN's do, so it probably exaggerates differences between layers. The slab's free faces can set its gap. The melt's height is fixed by an assumed volume for each oxide, which the added thickness mostly repeats.", "note": "This is one small glass. Its step scatters from glass to glass by 0.6 to 1.2 V, depending on the layer, so only the mean of many is a prediction. A state's shares are as the DFT code divides it among the atoms, and another division would give other shares.", "zero_of_the_shifts": "The blank only adds HfO₂ to HfO₂, which should shift nothing, yet its vacuum step lies 0.26 ± 0.05 V from that of the stack with no layer, for an unknown cause. So the zero of these shifts is unsure by about that much, and those from the blank were mostly more negative than the measured ones. This layer's mean shift is negative from the blank and positive from the stack with no layer, so the calculation doesn't show which way it moves a threshold.", "threshold_shift_of_all_cells_V": {"mean": -0.268, "standard_error": 0.062, "cells": 126, "mean_from_the_stack_with_no_layer": 0.007}, "r2SCAN": {"vacuum_step_hafnia_less_silica_eV": -0.766, "slab_gap_eV": 3.513, "highest_filled_state_shares": {"O": 0.95, "Si": 0.0, "Hf": 0.04, "Nb": 0.0, "Y": 0.0}, "lowest_empty_state_shares": {"O": 0.31, "Si": 0.0, "Hf": 0.04, "Nb": 0.65, "Y": 0.0}, "threshold_shift_V": -1.056, "largest_force_left_eV_per_angstrom": 0.175, "dopants": {"Nb": {"effective_coordination_number": 4.62, "oxygen_bond_angstrom": 1.917, "share_of_its_oxygens_on_Si": 0.23, "share_of_its_oxygens_on_Hf": 0.5}, "Y": {"effective_coordination_number": 4.44, "oxygen_bond_angstrom": 2.218, "share_of_its_oxygens_on_Si": 0.44, "share_of_its_oxygens_on_Hf": 0.33}}, "Si_O_Si_bridges": 44, "oxygens_on_one_Si": 8, "O_O_bonds": 0}, "structure_from_the_learned_potentials": {"cell_angstrom": [10.5, 10.5, 30.0], "elements": "O O Si O O O O O O Si Si Si Si O O Si O Si O O O Si Si O O Si O O Si O O O O Si O Si Si O O Si O O O O O O O O Si O O O Si O O O O Si Si Si Si O Si Si O O O O O Si O O Hf O O Hf O Hf Hf O O O Hf Hf O O Hf O Hf O Hf O O O Hf O Hf O O O O O Hf O O O O O O O O O O O O O O O O Hf O O Hf Hf O O O Hf O O Hf Hf O O O Hf O O Hf Hf O Hf Hf Hf Nb O O O Y O Y O O O O O O O O O O O Nb Nb O Nb O O Nb Nb", "tags": "11001001010010001110111011101010100111100110100101100101011000010011101021212121212121112222221211111221222211121111211111121122221122221221212211111111111111111111111111", "positions_angstrom": [[9.673, 2.187, 12.871], [4.713, 8.541, 10.141], [0.344, 5.976, 6.399], [9.718, 9.804, 5.588], [4.841, 2.233, 10.664], [4.152, 6.838, 8.086], [7.251, 0.693, 5.472], [10.423, 4.624, 12.401], [0.529, 8.757, 7.707], [6.086, 9.132, 10.857], [0.458, 9.596, 9.079], [3.5, 6.407, 6.659], [3.366, 4.642, 12.029], [6.832, 5.11, 6.949], [0.654, 3.058, 8.131], [5.507, 4.121, 6.818], [6.7, 10.361, 9.965], [8.925, 8.426, 11.149], [7.992, 5.629, 9.346], [6.113, 8.684, 8.092], [2.637, 1.99, 9.58], [5.005, 3.689, 9.925], [9.55, 6.024, 12.441], [4.323, 5.068, 6.202], [8.881, 9.002, 12.667], [1.88, 9.803, 11.705], [2.773, 3.07, 12.116], [5.189, 3.599, 8.326], [1.072, 2.056, 9.277], [5.562, 2.706, 5.946], [8.014, 5.606, 12.107], [8.28, 10.356, 7.675], [5.663, 9.605, 12.358], [6.818, 10.139, 8.359], [4.544, 0.043, 5.556], [0.099, 1.043, 13.549], [3.306, 1.915, 11.067], [4.225, 7.589, 13.777], [9.575, 9.28, 9.927], [5.759, 1.071, 6.109], [3.595, 9.379, 7.706], [2.417, 6.0, 12.121], [6.222, 4.356, 10.701], [9.48, 6.137, 7.329], [3.063, 0.42, 11.649], [8.721, 3.647, 7.68], [3.735, 7.748, 5.697], [1.614, 9.284, 10.193], [0.486, 8.895, 6.072], [0.472, 2.495, 10.698], [9.895, 7.096, 11.276], [1.92, 6.02, 6.877], [4.563, 8.34, 8.51], [8.662, 3.508, 10.76], [1.916, 9.595, 5.628], [3.793, 4.649, 10.438], [0.292, 7.362, 5.503], [2.722, 7.12, 13.261], [7.714, 4.817, 10.719], [8.717, 0.44, 6.204], [3.476, 9.358, 6.078], [0.119, 4.393, 5.921], [10.071, 3.192, 6.915], [9.94, 3.214, 11.676], [9.642, 1.796, 6.202], [0.574, 0.648, 8.703], [2.227, 8.558, 12.667], [0.592, 0.01, 12.397], [9.777, 6.628, 13.931], [8.234, 5.179, 7.816], [7.342, 8.089, 10.857], [5.866, 0.78, 7.705], [6.702, 5.77, 23.001], [6.322, 7.251, 17.035], [4.953, 6.884, 22.71], [1.856, 7.732, 16.554], [6.701, 4.397, 24.473], [4.971, 3.959, 20.395], [1.455, 3.107, 24.101], [6.692, 8.156, 20.588], [3.204, 4.398, 24.472], [6.617, 0.242, 20.8], [8.454, 8.357, 24.097], [8.455, 4.11, 20.403], [1.456, 9.612, 22.514], [10.207, 0.218, 20.903], [6.75, 6.679, 19.122], [2.148, 3.838, 15.547], [3.202, 5.77, 22.999], [3.203, 9.647, 24.473], [10.203, 0.524, 22.997], [10.203, 4.4, 24.474], [3.203, 1.957, 24.528], [6.703, 7.207, 24.526], [1.512, 9.272, 20.375], [1.455, 4.361, 22.517], [10.133, 6.658, 18.964], [10.126, 5.475, 20.809], [9.284, 3.407, 15.608], [10.212, 1.293, 17.304], [10.191, 2.884, 20.766], [8.451, 4.362, 22.518], [8.454, 3.106, 24.101], [3.196, 8.162, 20.645], [10.203, 1.958, 24.525], [3.202, 7.206, 24.524], [4.953, 1.635, 22.711], [10.203, 7.21, 24.525], [5.007, 5.358, 18.954], [6.065, 9.597, 15.309], [1.283, 2.728, 18.9], [8.452, 9.611, 22.513], [8.431, 8.534, 15.745], [5.625, 10.222, 18.446], [6.75, 2.941, 20.542], [3.378, 0.233, 20.648], [8.453, 6.886, 22.71], [8.573, 0.203, 19.047], [6.764, 5.469, 20.848], [5.003, 9.338, 20.397], [4.834, 7.95, 18.837], [1.654, 8.069, 18.549], [3.0, 1.586, 19.091], [6.703, 0.521, 23.001], [8.441, 7.897, 18.821], [3.231, 5.436, 20.891], [10.202, 9.65, 24.467], [1.454, 8.357, 24.097], [4.953, 9.608, 22.516], [1.455, 1.638, 22.71], [8.488, 9.247, 20.383], [6.83, 1.472, 19.038], [4.954, 4.359, 22.515], [6.704, 1.957, 24.527], [6.704, 9.648, 24.472], [4.954, 8.354, 24.099], [2.989, 1.297, 17.054], [8.453, 1.638, 22.709], [3.203, 0.521, 23.001], [1.409, 4.126, 20.448], [1.453, 6.887, 22.709], [3.246, 6.588, 19.194], [10.202, 5.772, 23.001], [4.954, 3.106, 24.099], [8.931, 1.675, 16.11], [3.749, 0.425, 14.314], [2.083, 6.542, 14.662], [8.61, 2.662, 18.903], [0.284, 4.986, 15.339], [3.142, 2.984, 20.587], [3.974, 5.065, 15.405], [1.296, 1.61, 14.409], [1.343, 0.256, 19.052], [4.562, 2.96, 15.42], [3.756, 8.814, 16.248], [4.934, 2.351, 18.922], [9.475, 0.376, 14.589], [1.438, 5.53, 19.055], [10.31, 8.166, 20.441], [0.766, 8.88, 15.274], [4.313, 4.853, 13.29], [3.192, 6.314, 17.108], [10.198, 1.49, 19.352], [4.764, 9.449, 14.033], [7.307, 1.501, 16.913], [2.995, 2.039, 15.404], [0.192, 6.506, 16.891], [8.434, 5.415, 18.818], [5.441, 8.849, 17.06], [9.575, 8.682, 14.492]]}, "structure_after_r2SCAN": {"cell_angstrom": [10.5, 10.5, 30.0], "elements": "O O Si O O O O O O Si Si Si Si O O Si O Si O O O Si Si O O Si O O Si O O O O Si O Si Si O O Si O O O O O O O O Si O O O Si O O O O Si Si Si Si O Si Si O O O O O Si O O Hf O O Hf O Hf Hf O O O Hf Hf O O Hf O Hf O Hf O O O Hf O Hf O O O O O Hf O O O O O O O O O O O O O O O O Hf O O Hf Hf O O O Hf O O Hf Hf O O O Hf O O Hf Hf O Hf Hf Hf Nb O O O Y O Y O O O O O O O O O O O Nb Nb O Nb O O Nb Nb", "tags": "11001001010010001110111011101010100111100110100101100101011000010011101021212121212121112222221211111221222211121111211111121122221122221221212211111111111111111111111111", "positions_angstrom": [[9.705, 2.036, 12.831], [4.754, 8.506, 10.136], [0.344, 5.976, 6.399], [9.718, 9.804, 5.588], [4.901, 2.132, 10.598], [4.152, 6.838, 8.086], [7.251, 0.693, 5.472], [10.396, 4.516, 12.482], [0.529, 8.757, 7.707], [6.148, 9.09, 10.831], [0.458, 9.596, 9.079], [3.5, 6.407, 6.659], [3.371, 4.49, 11.89], [6.832, 5.11, 6.949], [0.654, 3.058, 8.131], [5.507, 4.121, 6.818], [6.744, 10.337, 9.957], [9.0, 8.361, 11.204], [8.0, 5.585, 9.361], [6.113, 8.684, 8.092], [2.658, 1.902, 9.537], [5.045, 3.607, 9.907], [9.559, 5.961, 12.484], [4.323, 5.068, 6.202], [9.021, 8.864, 12.748], [1.955, 9.682, 11.629], [2.827, 2.919, 12.053], [5.189, 3.599, 8.326], [1.092, 2.05, 9.267], [5.562, 2.706, 5.946], [8.018, 5.556, 12.137], [8.28, 10.356, 7.675], [5.735, 9.584, 12.307], [6.818, 10.139, 8.359], [4.544, 0.043, 5.556], [0.199, 0.928, 13.486], [3.373, 1.774, 10.997], [4.353, 7.421, 13.373], [9.624, 9.247, 9.982], [5.759, 1.071, 6.109], [3.595, 9.379, 7.706], [2.388, 5.808, 11.973], [6.218, 4.319, 10.707], [9.48, 6.137, 7.329], [3.159, 0.278, 11.566], [8.721, 3.647, 7.68], [3.735, 7.748, 5.697], [1.672, 9.224, 10.101], [0.486, 8.895, 6.072], [0.508, 2.53, 10.678], [9.92, 6.985, 11.278], [1.92, 6.02, 6.877], [4.563, 8.34, 8.51], [8.649, 3.459, 10.798], [1.916, 9.595, 5.628], [3.767, 4.507, 10.311], [0.292, 7.362, 5.503], [2.816, 6.953, 13.045], [7.713, 4.779, 10.74], [8.717, 0.44, 6.204], [3.476, 9.358, 6.078], [0.119, 4.393, 5.921], [10.071, 3.192, 6.915], [9.934, 3.125, 11.687], [9.642, 1.796, 6.202], [0.574, 0.648, 8.703], [2.196, 8.374, 12.539], [0.685, -0.073, 12.306], [9.852, 6.527, 13.968], [8.234, 5.179, 7.816], [7.415, 8.064, 10.874], [5.866, 0.78, 7.705], [7.25, 5.025, 22.695], [6.75, 6.569, 16.62], [5.501, 6.138, 22.404], [2.257, 7.339, 16.34], [7.248, 3.652, 24.167], [5.508, 3.292, 20.086], [2.002, 2.361, 23.795], [7.204, 7.433, 20.304], [3.752, 3.652, 24.166], [7.172, -0.49, 20.51], [9.001, 7.611, 23.791], [8.992, 3.429, 20.062], [2.003, 8.866, 22.208], [10.768, -0.503, 20.585], [7.251, 6.005, 18.806], [2.516, 3.61, 15.407], [3.749, 5.025, 22.692], [3.75, 8.902, 24.167], [10.751, -0.222, 22.691], [10.75, 3.654, 24.168], [3.751, 1.211, 24.222], [7.251, 6.461, 24.22], [2.045, 8.6, 20.098], [2.002, 3.616, 22.211], [10.65, 6.018, 18.71], [10.66, 4.76, 20.515], [9.627, 3.148, 15.636], [10.806, 0.682, 17.04], [10.659, 2.171, 20.41], [8.999, 3.616, 22.212], [9.001, 2.361, 23.794], [3.744, 7.464, 20.354], [10.751, 1.213, 24.219], [3.75, 6.461, 24.217], [5.501, 0.89, 22.404], [10.751, 6.464, 24.219], [5.511, 4.681, 18.607], [6.394, 9.24, 15.029], [1.836, 2.074, 18.657], [8.999, 8.866, 22.207], [8.6, 8.449, 15.924], [6.148, 9.552, 18.17], [7.332, 2.246, 20.217], [3.907, -0.476, 20.37], [9.0, 6.14, 22.403], [9.102, -0.428, 18.762], [7.277, 4.759, 20.514], [5.536, 8.624, 20.092], [5.397, 7.284, 18.501], [2.154, 7.46, 18.345], [3.545, 0.944, 18.844], [7.25, -0.225, 22.694], [8.928, 7.245, 18.526], [3.779, 4.739, 20.565], [10.75, 8.904, 24.16], [2.002, 7.611, 23.791], [5.5, 8.863, 22.21], [2.002, 0.893, 22.404], [8.991, 8.573, 20.082], [7.323, 0.785, 18.753], [5.502, 3.614, 22.209], [7.251, 1.211, 24.22], [7.251, 8.902, 24.166], [5.501, 7.609, 23.793], [3.426, 0.982, 16.806], [9.0, 0.892, 22.403], [3.75, -0.225, 22.695], [1.944, 3.467, 20.139], [2.0, 6.141, 22.402], [3.773, 5.955, 18.873], [10.75, 5.026, 22.695], [5.502, 2.36, 23.793], [9.314, 1.465, 16.268], [3.754, 0.059, 14.203], [2.305, 6.332, 14.467], [9.167, 2.033, 18.396], [0.617, 4.648, 15.034], [3.678, 2.303, 20.334], [4.421, 4.706, 15.16], [1.429, 1.561, 14.256], [1.91, -0.41, 18.746], [4.834, 2.583, 14.985], [4.263, 8.324, 15.977], [5.459, 1.692, 18.684], [9.708, 0.207, 14.597], [1.962, 4.891, 18.756], [10.815, 7.485, 20.172], [0.941, 8.575, 15.318], [4.426, 4.738, 13.042], [3.622, 5.894, 16.811], [10.779, 0.774, 19.022], [4.895, 9.179, 13.957], [7.593, 0.99, 16.69], [3.223, 1.774, 15.194], [0.649, 6.05, 16.674], [8.963, 4.761, 18.514], [6.061, 8.255, 16.695], [9.72, 8.56, 14.606]]}, "run_times": ["melt and quench of 2 cells with the learned potential PET-MAD, 64 runs (170 atoms): 3,307 to 7,091 s each on 4 vCPUs (AMD EPYC, Intel Xeon).", "r²SCAN relaxation, 127 runs (170 atoms): 112 to 1,051 s each on 16 vCPUs (AMD EPYC, Intel Xeon).", "HSE06 single point, 4 runs (170 atoms): 429 to 949 s each on 16 vCPUs (AMD EPYC, Intel Xeon)."]}